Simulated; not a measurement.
{"material": "amorphous Mg₀.₇Hf₀.₃O₁.₃ on monolayer WS₂", "family": "amorphous insulators on monolayer channels", "design": {"channel": "WS2", "host": "Mg", "guest": "Hf", "share": 0.3, "nitrogen": 0}, "what": "one periodic stack of amorphous Mg₀.₇Hf₀.₃O₁.₃ and monolayer WS₂, with two interfaces", "formula": "Hf17Mg39W12H8O77S24", "method": "A stack is periodic, with one perfect trigonal prismatic sheet of 12 formula units between the two faces of a film of the insulator. The film was melted and quenched alone by the learned potential PET-MAD, with every mass set to 25 u, and four hydrogens on each face, which extra anions balance (two H₂O in an oxide). Restraints kept it within 21 Å, the anions apart, and each hydrogen on an anion near its face. That potential, with D3's dispersion, laid the sheet on the film and set the stack's height. Then r²SCAN+rVV10 relaxed its atoms for up to about eight steps at Γ, and r²SCAN at one other k-point lined up the sheet and the film's middle by the potentials at their atoms. The insulator's edges are medians over 6 cells of the glass alone, which PET-MAD quenched and r²SCAN relaxed. They are from PBE0 with 1/ε∞ of exact exchange, in one snapshot of PET-MAD's zero-point and 300 K vibrations. The sheet is cut from the 2H crystal, as r²SCAN+rVV10 relaxes that. Its edges are the free sheet's in HSE06, each moved as spin–orbit coupling moves r²SCAN's. The code is our DFT code, but for the crystal, the spin–orbit shifts and the glass's ε∞, which are VASP's.", "check_against_measurements": {"summary": "This method failed its check, against 20 barriers for holes by photoemission on MoS₂ and WS₂ of one or more layers. A change of insulator was 1.31 eV off (root mean square), where 0.5 was allowed and predicting no change gives 1.28. The values were 1.0 eV off, and the worst, one each of TiO₂ and ZnO, 2.5 eV. Three changes of channel on silica were 0.95 eV off, against 0.57. Six conduction edges by internal photoemission were from 0.4 eV too low to 1.4 eV too high. These figures are from before hydrogen was tethered to the anions in the melt. The channel's gap, which the barrier for electrons subtracts, is unchecked, as are the density, the permittivity and the bonds.", "properties": {}}, "caveats": ["The barriers rest on the dipoles of the film's faces, which the potential and the assumed amount of hydrogen set, and the standard errors leave that out. The potential feels no long-range field, and nothing keeps a film unpolarised. So a stack's barriers are for the film's middle, between faces whose own can differ by 2 eV. An insulator that is grown on a sheet may meet it quite differently, and its screening of the sheet's gap isn't included.", "A stack has a gap if r²SCAN gives it over 0.3 eV at its one k-point. The others are averaged in, and the mean is unsound if they are the majority.", "By our own rule, a cell is partly crystallised if its cations' strongest Bragg peak is over half a perfect crystal's. Glassy ones have 0.15 to 0.4 of it, and some lie between.", "The hybrid's gaps of these glasses can miss those of real films by about 2 eV either way. Silica's is 9.9 eV against a measured 8.9 (Afanas'ev and Stesmans, 2000).", "The quick quench leaves defects in some films, such as molecules of water, or silicon with under four anions."], "this_stack": {"electron_barrier_ev": 2.776, "hole_barrier_ev": 1.129, "r2scan_gap_at_one_k_point_ev": 2.04}, "mean_of_all_stacks": {"electron_barrier_ev": 2.588, "hole_barrier_ev": 1.318, "percent_with_a_gap": 100.0}, "partly_crystallised": false, "strongest_bragg_peak_of_the_cations": 0.215, "closest_pair_across_without_hydrogen": {"atoms": "S–O", "angstrom": 2.86}, "hydrogens_on_no_anion": 0, "oxygens_with_two_or_more_hydrogens": 0, "quench_ps": 15.0, "structure_from_learned_potential": {"lattice_angstrom": [[10.97, 0.0, 0.0], [-5.485, 9.5, 0.0], [0.0, 0.0, 23.712]], "sites_fractional": [["W", 0.1815, 0.7133, 0.0626], ["S", 0.8472, 0.3786, 0.9969], ["S", 0.8472, 0.3784, 0.127], ["W", 0.3474, 0.046, 0.0635], ["S", 0.0152, 0.7141, 0.9965], ["S", 0.0152, 0.7149, 0.1273], ["W", 0.1809, 0.2133, 0.0634], ["S", 0.8478, 0.8809, 0.9986], ["S", 0.8492, 0.8802, 0.1299], ["W", 0.3475, 0.5468, 0.0641], ["S", 0.014, 0.2119, 0.9974], ["S", 0.0157, 0.2151, 0.1296], ["W", 0.5135, 0.879, 0.0647], ["S", 0.1824, 0.5466, 0.9971], ["S", 0.1797, 0.5477, 0.1295], ["W", 0.5153, 0.3795, 0.0632], ["S", 0.1815, 0.0475, 0.9975], ["S", 0.1804, 0.0464, 0.1296], ["W", 0.6819, 0.7128, 0.0644], ["S", 0.348, 0.3804, 0.9977], ["S", 0.349, 0.3804, 0.1285], ["W", 0.8489, 0.0471, 0.0645], ["S", 0.5151, 0.7132, 0.9993], ["S", 0.5148, 0.7131, 0.1304], ["W", 0.6793, 0.2122, 0.0631], ["S", 0.3492, 0.8798, 0.9975], ["S", 0.3458, 0.879, 0.1296], ["W", 0.848, 0.5468, 0.0624], ["S", 0.5136, 0.2122, 0.9971], ["S", 0.5137, 0.2125, 0.1289], ["W", 0.0149, 0.8811, 0.063], ["S", 0.681, 0.547, 0.9975], ["S", 0.6829, 0.5456, 0.1294], ["W", 0.0156, 0.3797, 0.0628], ["S", 0.6805, 0.0452, 0.9994], ["S", 0.6813, 0.0474, 0.13], ["Mg", 0.011, 0.9131, 0.5867], ["Mg", 0.385, 0.462, 0.6303], ["O", 0.8323, 0.2075, 0.7956], ["O", 0.2318, 0.0092, 0.8601], ["O", 0.8286, 0.7098, 0.5912], ["O", 0.1232, 0.4802, 0.2784], ["Mg", 0.0843, 0.1887, 0.4115], ["Mg", 0.8503, 0.5981, 0.6514], ["Hf", 0.359, 0.5194, 0.3964], ["O", 0.4616, 0.6955, 0.7592], ["Hf", 0.788, 0.3645, 0.5424], ["Mg", 0.3663, 0.5167, 0.8033], ["Mg", 0.3955, 0.7149, 0.6826], ["O", 0.2358, 0.7153, 0.6157], ["Mg", 0.3067, 0.9396, 0.3246], ["Mg", 0.827, 0.3399, 0.6853], ["O", 0.1592, 0.4999, 0.4114], ["O", 0.5774, 0.6867, 0.5368], ["O", 0.6981, 0.9129, 0.8861], ["O", 0.9985, 0.4814, 0.5516], ["Hf", 0.1117, 0.6111, 0.7683], ["O", 0.6532, 0.3046, 0.2525], ["O", 0.6018, 0.9528, 0.4898], ["O", 0.8736, 0.6885, 0.4237], ["Hf", 0.4609, 0.3116, 0.7579], ["Mg", 0.646, 0.6438, 0.3428], ["Hf", 0.8255, 0.081, 0.503], ["O", 0.3879, 0.1434, 0.326], ["O", 0.0631, 0.8279, 0.5253], ["O", 0.017, 0.1226, 0.8541], ["O", 0.4259, 0.3585, 0.5625], ["O", 0.1259, 0.1316, 0.5974], ["O", 0.8504, 0.7438, 0.8793], ["Mg", 0.184, 0.9526, 0.4681], ["O", 0.8014, 0.6774, 0.714], ["Mg", 0.018, 0.7543, 0.8471], ["Mg", 0.3488, 0.2116, 0.3999], ["O", 0.8255, 0.6927, 0.3076], ["O", 0.0171, 0.9911, 0.3556], ["O", 0.5614, 0.5603, 0.419], ["O", 0.5053, 0.9773, 0.8027], ["O", 0.6051, 0.4252, 0.3317], ["O", 0.6747, 0.3492, 0.7339], ["Mg", 0.2179, 0.1136, 0.6732], ["Hf", 0.6, 0.229, 0.3367], ["O", 0.1888, 0.7478, 0.8305], ["Hf", 0.5545, 0.8329, 0.8209], ["O", 0.4472, 0.5588, 0.3129], ["Mg", 0.4629, 0.7754, 0.5289], ["Mg", 0.7729, 0.5053, 0.2807], ["O", 0.8584, 0.9532, 0.5509], ["O", 0.0593, 0.6402, 0.3424], ["Hf", 0.5341, 0.1009, 0.4738], ["Mg", 0.6316, 0.6858, 0.7318], ["Mg", 0.8339, 0.0641, 0.7317], ["Hf", 0.6954, 0.783, 0.6044], ["O", 0.3972, 0.3111, 0.6751], ["Mg", 0.1182, 0.0381, 0.2688], ["O", 0.5343, 0.2601, 0.4264], ["O", 0.0934, 0.9061, 0.6597], ["O", 0.9852, 0.299, 0.668], ["O", 0.7984, 0.1617, 0.5798], ["O", 0.9718, 0.0912, 0.2584], ["Hf", 0.1497, 0.0975, 0.8039], ["Mg", 0.603, 0.8948, 0.4072], ["O", 0.9786, 0.2391, 0.3537], ["O", 0.2104, 0.4223, 0.5751], ["Hf", 0.6447, 0.1781, 0.7806], ["O", 0.5367, 0.8658, 0.6096], ["Mg", 0.8683, 0.6894, 0.5071], ["O", 0.2868, 0.3153, 0.7892], ["O", 0.0336, 0.2343, 0.49], ["Mg", 0.1121, 0.2965, 0.2854], ["O", 0.7265, 0.4846, 0.5026], ["O", 0.7709, 0.2356, 0.4749], ["O", 0.35, 0.9665, 0.5035], ["Mg", 0.4147, 0.3642, 0.3007], ["O", 0.2549, 0.2503, 0.2497], ["O", 0.1289, 0.8663, 0.2794], ["Mg", 0.5286, 0.5074, 0.5019], ["O", 0.139, 0.4482, 0.7937], ["Mg", 0.8047, 0.2055, 0.3961], ["Mg", 0.702, 0.4753, 0.416], ["O", 0.274, 0.6838, 0.4968], ["O", 0.7339, 0.8838, 0.7793], ["Mg", 0.2371, 0.7118, 0.417], ["O", 0.2737, 0.7846, 0.7267], ["Mg", 0.2504, 0.8748, 0.6625], ["O", 0.7237, 0.1246, 0.3034], ["Mg", 0.1536, 0.4748, 0.4966], ["O", 0.4175, 0.7317, 0.3895], ["Mg", 0.2071, 0.7801, 0.5427], ["O", 0.8158, 0.0317, 0.4173], ["Mg", 0.0021, 0.2849, 0.8379], ["Hf", 0.9919, 0.787, 0.3577], ["Mg", 0.1403, 0.3327, 0.725], ["O", 0.5618, 0.5149, 0.781], ["Hf", 0.1123, 0.5018, 0.6264], ["O", 0.9317, 0.5711, 0.8031], ["Mg", 0.7576, 0.5408, 0.7745], ["O", 0.575, 0.0623, 0.3899], ["O", 0.3224, 0.4329, 0.4748], ["O", 0.9909, 0.5435, 0.6858], ["Hf", 0.1366, 0.6665, 0.2662], ["O", 0.5816, 0.1891, 0.5536], ["O", 0.9332, 0.5597, 0.2311], ["O", 0.2589, 0.5074, 0.6818], ["O", 0.2647, 0.3133, 0.3627], ["O", 0.5442, 0.646, 0.6563], ["Hf", 0.2253, 0.2637, 0.5313], ["O", 0.4308, 0.6496, 0.8671], ["Mg", 0.9456, 0.1286, 0.6218], ["Mg", 0.9441, 0.8777, 0.7141], ["O", 0.2017, 0.8744, 0.3973], ["Mg", 0.3063, 0.9289, 0.7927], ["O", 0.6683, 0.8425, 0.3319], ["O", 0.0058, 0.8937, 0.7942], ["O", 0.8249, 0.9447, 0.6639], ["O", 0.7355, 0.3915, 0.6222], ["O", 0.2107, 0.139, 0.4613], ["O", 0.6882, 0.1206, 0.6982], ["Mg", 0.4679, 0.7459, 0.3066], ["O", 0.8026, 0.3731, 0.3665], ["Hf", 0.5968, 0.0641, 0.6205], ["O", 0.3011, 0.0894, 0.7492], ["Hf", 0.8566, 0.0219, 0.3264], ["O", 0.3404, 0.8045, 0.2807], ["Mg", 0.8628, 0.9158, 0.8478], ["O", 0.4201, 0.0631, 0.6409], ["O", 0.0573, 0.1223, 0.7281], ["Mg", 0.5057, 0.2742, 0.6135], ["Mg", 0.015, 0.4442, 0.3533], ["O", 0.5294, 0.2386, 0.8224], ["H", 0.6533, 0.2527, 0.2201], ["H", 0.9167, 0.4832, 0.2063], ["H", 0.7785, 0.1854, 0.2729], ["H", 0.2668, 0.2678, 0.2096], ["H", 0.3039, 0.0612, 0.8874], ["H", 0.792, 0.6898, 0.91], ["H", 0.6906, 0.945, 0.9228], ["H", 0.4443, 0.6446, 0.9069]]}, "structure_after_r2scan": {"lattice_angstrom": [[10.97, 0.0, 0.0], [-5.485, 9.5, 0.0], [0.0, 0.0, 23.712]], "sites_fractional": [["W", 0.1698, 0.7498, 0.0588], ["S", 0.8363, 0.4159, 0.9915], ["S", 0.8328, 0.4126, 0.1221], ["W", 0.3357, 0.0822, 0.0582], ["S", 0.0047, 0.7501, 0.9922], ["S", 0.0024, 0.7498, 0.1245], ["W", 0.1689, 0.2489, 0.0588], ["S", 0.8372, 0.9155, 0.9936], ["S", 0.8374, 0.9167, 0.1258], ["W", 0.3359, 0.5828, 0.0598], ["S", 0.0027, 0.2491, 0.9922], ["S", 0.0028, 0.2498, 0.1251], ["W", 0.5021, 0.9156, 0.0594], ["S", 0.1708, 0.5833, 0.9927], ["S", 0.1685, 0.583, 0.1256], ["W", 0.5023, 0.415, 0.0588], ["S", 0.1691, 0.0828, 0.9921], ["S", 0.1695, 0.082, 0.1249], ["W", 0.6703, 0.7497, 0.0598], ["S", 0.3358, 0.4165, 0.9929], ["S", 0.3362, 0.4155, 0.1251], ["W", 0.8367, 0.0825, 0.059], ["S", 0.5029, 0.7489, 0.9943], ["S", 0.5033, 0.7497, 0.1261], ["W", 0.6674, 0.2479, 0.0574], ["S", 0.3365, 0.9155, 0.9923], ["S", 0.3357, 0.9165, 0.1253], ["W", 0.8367, 0.5832, 0.0581], ["S", 0.5008, 0.2489, 0.9915], ["S", 0.5022, 0.2481, 0.1245], ["W", 0.0033, 0.9162, 0.0588], ["S", 0.668, 0.5825, 0.9933], ["S", 0.6704, 0.5816, 0.1253], ["W", 0.0031, 0.4158, 0.0583], ["S", 0.6687, 0.0811, 0.9928], ["S", 0.6696, 0.0836, 0.1249], ["Mg", 0.0151, 0.9012, 0.5886], ["Mg", 0.3855, 0.4478, 0.6319], ["O", 0.8274, 0.1912, 0.7991], ["O", 0.2655, 0.0327, 0.8635], ["O", 0.8335, 0.6998, 0.5928], ["O", 0.1248, 0.4747, 0.2779], ["Mg", 0.0846, 0.1747, 0.4128], ["Mg", 0.856, 0.5896, 0.653], ["Hf", 0.3634, 0.5114, 0.3981], ["O", 0.4632, 0.6857, 0.7592], ["Hf", 0.7907, 0.3541, 0.5442], ["Mg", 0.369, 0.5045, 0.8024], ["Mg", 0.3918, 0.7002, 0.6832], ["O", 0.2377, 0.702, 0.6212], ["Mg", 0.3136, 0.9314, 0.3269], ["Mg", 0.8254, 0.3259, 0.6865], ["O", 0.1656, 0.5006, 0.4125], ["O", 0.5873, 0.6779, 0.536], ["O", 0.6924, 0.9069, 0.8896], ["O", 0.0005, 0.4689, 0.5547], ["Hf", 0.1047, 0.5964, 0.7721], ["O", 0.676, 0.3069, 0.2529], ["O", 0.6085, 0.9448, 0.4902], ["O", 0.8742, 0.6829, 0.4243], ["Hf", 0.4571, 0.2947, 0.7583], ["Mg", 0.6516, 0.6369, 0.3437], ["Hf", 0.8297, 0.0715, 0.5044], ["O", 0.3929, 0.1366, 0.3265], ["O", 0.0686, 0.816, 0.5271], ["O", 0.0168, 0.1124, 0.859], ["O", 0.4281, 0.3463, 0.5635], ["O", 0.1293, 0.1192, 0.5992], ["O", 0.8348, 0.7318, 0.8817], ["Mg", 0.1863, 0.9397, 0.4685], ["O", 0.804, 0.6659, 0.7163], ["Mg", 0.993, 0.7253, 0.848], ["Mg", 0.3542, 0.2069, 0.4014], ["O", 0.8302, 0.6938, 0.3065], ["O", 0.0265, 0.9882, 0.3568], ["O", 0.5625, 0.5456, 0.4194], ["O", 0.5012, 0.9627, 0.8053], ["O", 0.6154, 0.42, 0.3312], ["O", 0.6664, 0.3296, 0.7334], ["Mg", 0.215, 0.0994, 0.6753], ["Hf", 0.6075, 0.2227, 0.3361], ["O", 0.1721, 0.734, 0.8359], ["Hf", 0.5552, 0.8216, 0.8206], ["O", 0.4519, 0.553, 0.3142], ["Mg", 0.4728, 0.7659, 0.5289], ["Mg", 0.7992, 0.5068, 0.2866], ["O", 0.8634, 0.9446, 0.5525], ["O", 0.0303, 0.6174, 0.3362], ["Hf", 0.54, 0.0932, 0.474], ["Mg", 0.6319, 0.6728, 0.7322], ["Mg", 0.8341, 0.0528, 0.7319], ["Hf", 0.6991, 0.7715, 0.6053], ["O", 0.3953, 0.295, 0.6762], ["Mg", 0.1342, 0.0402, 0.2762], ["O", 0.5388, 0.2516, 0.4273], ["O", 0.0924, 0.8917, 0.6628], ["O", 0.984, 0.2838, 0.6707], ["O", 0.8003, 0.1509, 0.5812], ["O", 0.9848, 0.0893, 0.2596], ["Hf", 0.1516, 0.087, 0.809], ["Mg", 0.6132, 0.8896, 0.408], ["O", 0.9848, 0.2343, 0.3547], ["O", 0.2105, 0.4078, 0.5775], ["Hf", 0.6416, 0.1622, 0.7815], ["O", 0.5403, 0.8544, 0.6092], ["Mg", 0.8708, 0.6814, 0.5082], ["O", 0.2842, 0.3016, 0.7905], ["O", 0.0374, 0.2253, 0.4915], ["Mg", 0.1231, 0.2953, 0.2882], ["O", 0.7316, 0.4752, 0.5037], ["O", 0.7748, 0.2266, 0.4763], ["O", 0.3546, 0.9521, 0.5006], ["Mg", 0.4246, 0.3617, 0.3014], ["O", 0.2668, 0.25, 0.2499], ["O", 0.137, 0.8621, 0.2808], ["Mg", 0.5322, 0.4952, 0.503], ["O", 0.1372, 0.4368, 0.7959], ["Mg", 0.8101, 0.1977, 0.3977], ["Mg", 0.7052, 0.465, 0.4176], ["O", 0.2799, 0.6713, 0.5027], ["O", 0.7357, 0.873, 0.7804], ["Mg", 0.2544, 0.7114, 0.4245], ["O", 0.2674, 0.7684, 0.7327], ["Mg", 0.2509, 0.8626, 0.6679], ["O", 0.732, 0.1182, 0.3032], ["Mg", 0.156, 0.4631, 0.4988], ["O", 0.4276, 0.7258, 0.3932], ["Mg", 0.2157, 0.7726, 0.5472], ["O", 0.8254, 0.0258, 0.4179], ["Mg", 0.0003, 0.2727, 0.8395], ["Hf", 0.993, 0.7802, 0.3585], ["Mg", 0.1391, 0.3177, 0.7275], ["O", 0.5579, 0.4996, 0.7805], ["Hf", 0.1126, 0.487, 0.629], ["O", 0.9187, 0.546, 0.8062], ["Mg", 0.7505, 0.5194, 0.7729], ["O", 0.5812, 0.0547, 0.3898], ["O", 0.3231, 0.421, 0.4758], ["O", 0.9908, 0.529, 0.6897], ["Hf", 0.1382, 0.6614, 0.2665], ["O", 0.5831, 0.1769, 0.5548], ["O", 0.9445, 0.569, 0.2238], ["O", 0.2599, 0.4915, 0.6841], ["O", 0.2683, 0.306, 0.3627], ["O", 0.546, 0.6332, 0.6563], ["Hf", 0.2273, 0.2518, 0.5327], ["O", 0.4367, 0.6365, 0.8667], ["Mg", 0.9466, 0.1157, 0.6224], ["Mg", 0.9452, 0.868, 0.7181], ["O", 0.1999, 0.8535, 0.3975], ["Mg", 0.299, 0.9127, 0.7983], ["O", 0.6748, 0.8382, 0.3326], ["O", 0.0082, 0.883, 0.8004], ["O", 0.8258, 0.9322, 0.6652], ["O", 0.7387, 0.3817, 0.6236], ["O", 0.2137, 0.1273, 0.4621], ["O", 0.6865, 0.1058, 0.6995], ["Mg", 0.4732, 0.7403, 0.3095], ["O", 0.8059, 0.3635, 0.3684], ["Hf", 0.5985, 0.0507, 0.6211], ["O", 0.2985, 0.0747, 0.7513], ["Hf", 0.8635, 0.0173, 0.3263], ["O", 0.3428, 0.7939, 0.2827], ["Mg", 0.8603, 0.9096, 0.85], ["O", 0.4205, 0.0465, 0.6422], ["O", 0.0546, 0.1065, 0.732], ["Mg", 0.5062, 0.2605, 0.6149], ["Mg", 0.0202, 0.4382, 0.3552], ["O", 0.5312, 0.2272, 0.8249], ["H", 0.6884, 0.2552, 0.2228], ["H", 0.9231, 0.4824, 0.2054], ["H", 0.7944, 0.1859, 0.2758], ["H", 0.2693, 0.2618, 0.2097], ["H", 0.3649, 0.1054, 0.8664], ["H", 0.7559, 0.6653, 0.9035], ["H", 0.7043, 0.9908, 0.9075], ["H", 0.4434, 0.6323, 0.9069]]}, "definitions": "The barrier for holes is the channel's valence edge less the insulator's, and that for electrons is the insulator's conduction edge less the channel's. By our own rule, the glass's valence edge passes over one filled level for every 20 anions, which in oxides usually puts it 0.2 to 0.7 eV under the highest, and with nitrogen can put it further. Its conduction edge passes over up to as many empty levels that are spread over fewer than ten atoms.", "run_times": ["r²SCAN and HSE06 on the channel in our DFT code, 2 runs (3 to 12 atoms): 22 to 28 s each on 16 vCPUs (AMD EPYC, Intel Xeon).", "melt, quench and vibrations of the glass with PET-MAD, 6 runs (115 atoms): 2,476 to 5,601 s each on 4 vCPUs (AMD EPYC).", "r²SCAN relaxation of the glass in our DFT code, 6 runs (115 atoms): 113 to 581 s each on 16 vCPUs (AMD EPYC, Intel Xeon).", "levels of the glass in our DFT code, once with HSE06 and twice with dielectric-dependent PBE0, 6 runs (115 atoms): 352 to 670 s each on 16 vCPUs (AMD EPYC, Intel Xeon).", "melt and quench of the film with PET-MAD, 16 runs (141 atoms): 2,370 to 2,700 s each on 4 vCPUs (AMD EPYC).", "relaxation of the sheet on the film with PET-MAD and D3, 16 runs (177 atoms): 477 to 722 s each on 4 vCPUs (AMD EPYC, Intel Xeon).", "r²SCAN+rVV10 relaxation of the stack in our DFT code, 16 runs (177 atoms): 84 to 195 s each on 16 vCPUs (AMD EPYC, Intel Xeon)."]}